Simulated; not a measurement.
{"formula": "Cs3SnPSe7", "space_group": "P-1", "property": "spin–orbit splittings at the band edges", "method": {"name": "r²SCAN with spin–orbit coupling", "program": "dft", "known_error": "In our tests on 11 semiconductors with no atom heavier than tellurium, r²SCAN's split-off energies were typically 5% under the measured ones (in Carrier and Wei, arXiv:cond-mat/0403409), while its gaps are usually too narrow, and its spin splittings have had only one test against measurement (Sakano et al., arXiv:1205.3005)."}, "notes": ["The bands, and so the gap, were made self-consistent with spin–orbit coupling, with no atom moved.", "The crystal has an inversion, which with time reversal keeps every level twofold, so no band's spins are split.", "Coordinates of k are in the reciprocal axes of the conventional cell.", "The remaining notes are on the crystal's structure and ground state.", "The gap in r²SCAN+rVV10 is typically 20 to 30% too narrow, by our tests."], "values": {"r²SCAN_gap_without_the_coupling_eV": 1.88, "r²SCAN_gap_with_the_coupling_eV": 1.87, "valence_top_at": "near k = (0.04, 0.33, −0.38)", "conduction_bottom_at": "near k = (0.02, 0.1, −0.06)", "valence_spin_splitting_meV": 0, "valence_spin_splitting_coefficient_α_eV_Å": 0, "conduction_spin_splitting_meV": 0, "conduction_spin_splitting_coefficient_α_eV_Å": 0}, "measured": ["Measured: band gap 2.09 eV (triclinic)."], "structure": {"cell": {"a": 7.445, "b": 9.86, "c": 12.356, "alpha": 80.39, "beta": 88.39, "gamma": 69.61}, "sites": [["Cs", "2i", 0.0616, 0.466, 0.303], ["Cs", "2i", 0.3294, 0.8787, 0.0971], ["Cs", "2i", 0.374, 0.8133, 0.4786], ["Sn", "2i", 0.4042, 0.5761, 0.8646], ["P", "2i", 0.2214, 0.0631, 0.7214], ["Se", "2i", 0.0272, 0.9299, 0.703], ["Se", "2i", 0.0682, 0.7737, 0.8727], ["Se", "2i", 0.1308, 0.1982, 0.5589], ["Se", "2i", 0.1439, 0.1762, 0.8601], ["Se", "2i", 0.316, 0.4064, 0.029], ["Se", "2i", 0.4685, 0.4791, 0.692], ["Se", "2i", 0.4868, 0.0933, 0.2636]], "relaxed_in": "r²SCAN+rVV10", "starting_structure": "a calculated one from the Materials Project"}, "ground_state": {"method": "r²SCAN+rVV10", "program": "dft", "energy_above_hull_meV_per_atom": 0, "magnetic_order": "none"}, "notes_on_the_results": {"notes": ["Without the coupling, neither edge is a threefold level that lies clear of the other bands, so no split-off energy is given."]}, "run_times": {"this_property": ["r²SCAN single point (24 atoms, 12 k-points): 27 s on 4 vCPUs (AMD EPYC).", "r²SCAN single point (24 atoms, 60 k-points): 30 s on 16 vCPUs (AMD EPYC).", "r²SCAN single point with band energies, 3 runs (24 atoms, 12 k-points): from 15 s (bands at 15 k-points) to 24 s (bands at 69 k-points) on 16 vCPUs (AMD EPYC), summing to 61 s.", "r²SCAN+SOC single point with band energies (24 atoms, 12 k-points, with a search for the band edges over many further k-points): 45 s on 16 vCPUs (AMD EPYC).", "Together these used 38 vCPU-minutes."]}}